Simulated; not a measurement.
{"formula": "Cr3NiAs4", "space_group": "P2/m", "property": "electric field gradients and quadrupole couplings", "method": {"name": "r²SCAN", "program": "our DFT code", "known_error": "In our tests on 74 crystals, none a known magnet or with a U, 83 quadrupole couplings lay typically 10% from the measured ones, but small ones can be far off, and in four salts with nearly degenerate d orbitals Fe's Mössbauer splittings were mostly 1.6 to 3 times too large."}, "notes": ["The gradients are for atoms at rest. Vzz is the tensor's principal value of largest size. A coupling is the size of eQVzz/h, for the isotope's tabulated quadrupole moment Q (Stone, IAEA, INDC(NDS)-0833, 2021). A site's number counts its element's sites in the structure's order.", "The gradient at Ni is less sure than the known error says. In our repeats of gradients over 0.3 × 10²¹ V/m² that passed our other checks, our DFT code's and VASP's sizes differed by over a quarter at 17 of 48 sites of Ni and 12 of 44 of Ir, against 4% of all others.", "The gradients are those of the magnetic state, whose order, uneven filling of the orbitals or slight distortion can give a site a gradient or an asymmetry that the structure's symmetry forbids. Where it makes a site's atoms differ, the largest is given. An NQR line leaves out the hyperfine field of that order, which would split it.", "The remaining notes are on the crystal's structure and ground state.", "r²SCAN puts the magnetic metals Cr, Fe and Co too low in energy beside many of their compounds, so one that has been made can seem unstable, most of all where that element is among its competing phases.", "r²SCAN can give a metal moments that are too large, or that the real one lacks, and can choose the wrong order.", "r²SCAN's large moments on Cr made several metals' volumes over 5% too large in our tests."], "caution": "Some of these results are doubtful; see the notes after them.", "structure": {"cell": {"a": 5.379, "b": 3.711, "c": 6.485, "beta": 90.07}, "sites": [["Cr", "1a", 0, 0, 0], ["Cr", "1d", 0.5, 0, 0], ["Cr", "1f", 0, 0.5, 0.5], ["Ni", "1h", 0.5, 0.5, 0.5], ["As", "2m", 0.2678, 0, 0.3367], ["As", "2n", 0.2553, 0.5, 0.8296]], "relaxed_in": "r²SCAN", "starting_structure": "a calculated one, made by putting other elements into a structure from the Materials Project or the Crystallography Open Database and relaxing it with the learned potential PET-OMat"}, "values": {"sites": {"Cr1": {"Vzz_1e21_V_per_m2": -1.59, "asymmetry": 0.98, "isotope": "53Cr", "quadrupole_coupling_size_MHz": 5.77, "highest_NQR_line_MHz": 3.31}, "Cr2": {"Vzz_1e21_V_per_m2": 1.11, "asymmetry": 0.1, "isotope": "53Cr", "quadrupole_coupling_size_MHz": 4.03, "highest_NQR_line_MHz": 2.02}, "Cr3": {"Vzz_1e21_V_per_m2": 1.43, "asymmetry": 0.95, "isotope": "53Cr", "quadrupole_coupling_size_MHz": 5.18, "highest_NQR_line_MHz": 2.96}, "Ni": {"Vzz_1e21_V_per_m2": 0.78, "asymmetry": 0.82, "isotope": "61Ni", "quadrupole_coupling_size_MHz": 3.04, "highest_NQR_line_MHz": 1.68}, "As1": {"Vzz_1e21_V_per_m2": -7.88, "asymmetry": 0.72, "Vzz_axis": "towards a neighbouring Cr", "isotope": "75As", "quadrupole_coupling_size_MHz": 59.3, "highest_NQR_line_MHz": 32.1}, "As2": {"Vzz_1e21_V_per_m2": 7.72, "asymmetry": 0.07, "Vzz_axis": "at 20° to its shortest bond (to Ni)", "isotope": "75As", "quadrupole_coupling_size_MHz": 58.1, "highest_NQR_line_MHz": 29.1}}}, "ground_state": {"method": "r²SCAN", "program": "our DFT code", "energy_above_hull_meV_per_atom": 35, "magnetic_order": "ferrimagnetic"}, "notes_on_the_results": {"notes": ["By Löwdin's projections, As1's p orbital along the axis of Vzz holds 1.31 electrons, and the two across it 1.24 each on average; As2's p orbital along the axis of Vzz holds 1.23 electrons, and the two across it 1.30 each on average. These counts move charge from anions to cations, so they compare only between sites with like neighbours, and to about 0.03 electron. In our tests an imbalance of under 0.2 electron followed the gradient poorly.", "At Cr1, Cr2, Cr3 and Ni, a coarser mesh of k-points may change the gradient by up to a quarter, or by 0.04 × 10²¹ V/m² where it is small.", "Where the asymmetry is near 1, Vzz's sign and axis say little.", "The remaining notes are on the crystal's structure and ground state.", "The crystal's relaxation began in space group Pm with 8 atoms in the primitive cell, and ended within 0.03 Å of the higher symmetry of space group P2/m."]}, "run_times": {"this_property": ["Our DFT code, r²SCAN single point with electric field gradients, 2 runs (8 atoms, spin-polarised): 91 s (1,456 k-points) and 3.5 min (2,970 k-points) on 16 vCPUs (AMD EPYC).", "Our DFT code, r²SCAN single point (8 atoms, 672 k-points, spin-polarised): 62 s on 16 vCPUs (AMD EPYC).", "Together these used 97 vCPU-minutes."]}}